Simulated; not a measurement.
{"film": "Mo3Si", "face": "Mo₃Si(110)", "precursor": "Mo(N(CH3)2)4", "co_reactants": ["SiH4"], "about": "A calculated cycle of thermal atomic layer deposition (ALD), in growth on one face of the film itself, so it says nothing of nucleation on another material. Its values are calculated, and use a measurement only where they say so. The precursor and the process may never have been tried, and volatility wasn't calculated. * marks an adsorbed species, (g) a gas and (s) a solid. Formulas show which atoms are joined, and no multiple bonds.", "caveat": "In rev-vdW-DF2's tests of this slab with Cl, CO and an adatom, a finer k-mesh than the energies' moved an energy of adsorption by up to 0.008 eV (0.5%), a wider cell (where the site was the same) by 0.005 eV (0.3%), and more held layers by 0.05 eV (3.1%), where the percentages are of those energies' mean size.", "series": ["Thermal ALD on Mo₃Si(110) with SiH4, in which the metal's precursor changes", "Thermal ALD on Mo₃Si(110) from Mo(N(CH3)2)4, in which the co-reactant changes", "Thermal ALD from Mo(N(CH3)2)4 and SiH4, in which the film or its face changes"], "conditions": "Mo(N(CH3)2)4 at 10 Pa for 2 s, then SiH4 at 100 Pa for 10 s, each followed by 5 s in vacuum.", "method": {"slab": "The slab was cut from the crystal at rev-vdW-DF2's lattice (a = 4.891 Å), and is 6.7 Å thick, with its lowest 44% of atoms held and Si outermost. In rev-vdW-DF2 it had the lowest surface energy of 15 endings of 5 low-index faces that aren't polar, each in its smallest cell, at chemical potentials midway between those of the film's equilibria with its two neighbouring solids.", "dft": "Plane-wave PAW DFT in our DFT code. Each adsorbed fragment and each step was calculated alone on a slab about 11 to 14 Å wide. Learned potentials proposed poses and paths, and rev-vdW-DF2 gave the structures and the adsorbates' harmonic vibrations. r²SCAN+rVV10, optB88-vdW and RPBE are single points on those. optB88-vdW is close kin to rev-vdW-DF2, so their agreement shows little. RPBE has no dispersion, and can leave a molecule unbound on those structures, which acts as a false barrier to its landing, so its kinetics means little for bulky precursors.", "network": "The steps were listed by rule: the loss of each ligand, the scissions of small fragments, chosen transfers of H and of ligands, and the ways to volatile products. A step outside that list may be faster. A metal complex or silane that any of our cycles doses is taken only in the pose in which it lands, even where a step makes it on the face. Some have a form that is lower by 0.2 to about 2 eV, so such a step can be far too slow. A larger ligand breaks down only by the one or two routes that a rough search with the learned potential PET-MAD found easiest, and takes H in one order. That choice matters: for one Ru precursor, adding other cycles' carbon fragments cut the growth 7 to 600 times, and the precursor's own deposition thousands of times.", "rates": "Harmonic transition-state theory, on the adsorbates' own modes less a saddle's lowest, with those under 50 cm⁻¹ raised to that, and ideal gases with their full entropy. There's no tunnelling, and equivalent paths count once. Diffusion and a molecule's landing in its adsorbed state are assumed to have no barrier. An atom joins or leaves a solid, with no barrier, as a bare adatom. On a flat face a lone one usually lies well above the solid, so the last ligand may leave more easily at a real step or island. A metal atom can also do so with one of the face's O, as at a kink, and in a further run with one halogen. Either can give etching, which may or may not be real. Where DFT's layers of a compound film's own elements, or of Al or Zn, gather into islands, atoms also pass straight between those and the solids, which can speed etching as well as growth, though a step's values are a lone adatom's. Other atoms first have to leave theirs.", "simulation": "Our own mean-field rate equations, with 15 sites a nm² and nothing fitted to measurements, ran from the clean face for up to 100 cycles. Residues can go on building up for thousands, so even a growth that isn't marked as still changing may later fall, or stop. By-products never return, one with a metal, Si or B but no C or H leaves no faster than its vapour pressure in that functional allows (where it isn't also a reactant, and the calculated solids and 100 Pa of O2 can make it up; RPBE's is often many powers of ten above the others', and can give false etching), and the face keeps its structure. In a cycle, residues stay on top and block the face, and a solid that their chemical potentials favour is only noted. The precursor was also run by itself, on the steps that all its cycles on this face share, and once more with its metal's carbides, nitrides, oxides and phosphides free to grow and one atomic layer of the film within reach. Any carbon of its own can also become graphite, with no barrier, in a third such run, and in no other. In those three its own O, and its N except on a nitride, are crowded as its other fragments are. No other solid has a surface of its own, so the model can miss the growth of an oxide that ends a real window. The cycles ended sooner only where they repeated exactly, or were very slow to integrate. Any others are marked as still changing if their deposit varied by over 5% plus 0.005 atoms a nm² in the last 30, unless they swing. A swing's mean can depend on the time steps. The metal and each calculated compound of the film's two elements can grow, with no barrier to nucleation or to mixing, though a bare metal atom reaches a compound only through its pure solid, and one atomic layer of the earlier film can react in each cycle, or in the whole of a reactant's run by itself. Many windows rest on that depth. Si or B that nothing takes up stays adsorbed, so its dose limits itself by assumption. Bare foreign adatoms that are under 1e-20 a site name no solid, unless the face also holds islands of them, or bare carbon chains.", "crowding": "A fragment's binding weakens as in DFT's layers of it, or of one with the same two or more atoms other than H, and steeply beyond the densest, which a small cell can make too sharp for a large ligand. Any other, and NH3, is raised by the layer's spreading pressure times its van der Waals footprint, and if it's volatile by at most its binding. Any attraction in DFT's layers is left out, unless single atoms gather into islands. A gas with a calculated vapour pressure counts as volatile above 1e-4 Pa, a sharp switch that can itself start or stop the growth. Only this cycle's own layers lend their curves, so another cycle on this face may crowd the same fragment differently. A molecule that may lie on top of the layer takes almost no room, so one that evaporates slowly can pile up past a layer. A metal complex's saddle is raised as its reactants are, and any other by the mean of its two sides. There are no hydrogen bonds between unlike species, so NH3 and H2O are hindered too much. In 5678 of our rev-vdW-DF2 calculations of a fragment or a saddle in a layer of another, made after this rule was chosen, the mean rise was 0.52 eV, and 0.80 eV by this rule, whose mean error was 0.50 eV (77% of the rises' mean size). 40% of those layers were of O, CO, Cl or F, and 75% on pure metals. A full layer can jam, since a step's products need their whole size in it, which can give a false lack of growth. Growth can be very sensitive to those sizes: making one residue 7% smaller cut one cycle's a hundredfold, and giving fragments that differ only in H their own sizes, in place of one, moved some onsets by over 200 K, in several functionals alike. The model also assumes that H crowds only H, that bare metal atoms crowd only each other, that a co-reactant's own O, N, halogen, Si, B, Al or Zn species crowd only each other (but for O beside a halide or oxide precursor), and that all the rest crowd each other. In DFT's layers those groups do crowd each other. The assumption stands in for a real layer's defects and for reactions on top of it, so the groups' amounts can add up to more than a real face holds. One further run has a single group. Where a layer was calculated in two cells, and its lone fragment binds more strongly in the wider one than in the narrower, that gain is left out, as is any smaller repulsion."}, "checks_against_measurements": ["This model missed our pass mark against published processes (70% of each outcome right, and temperatures within 50 K, better than guessing their median and 75% in order). So did an earlier version, whose cases guided its changes. It ran at its own doses, on flat faces, and is fitted to no case, but wasn't built blind to any. Growth counted, self-limited or not, at any temperature that the paper tried, unless one foreign solid stayed favoured. The figures are rev-vdW-DF2's. Its new cases are too few for a pass. Of 6 processes that grew the metal, it grew it in 3, but all of those are just old cases with one more dose. In 6 that grew an oxide or a nitride, it grew no metal, but nothing else either. For 7 precursors, its temperatures of decomposition were a mean 219 K from the published ones (42% of the absolute temperature; +162 K with its sign), or 120 K (23%; +40 K) if their carbon can become graphite, against 85 K for guessing their median. Many of the published ones are only upper bounds, and one is disputed. On the old cases, which are no test of the changes, it grew the metal in 19 of the 24 that did (RPBE in 4, and rev-vdW-DF2 in 2 if every adsorbate crowds every other), and wrongly in 3 of the 11 that didn't. It was off by 78 K (16%; +58 K) in 18 lowest reported temperatures of growth, against 47 K for guessing, and by 267 K (50%; +255 K) in 8 of decomposition, or 126 K (24%; +37 K) with graphite, against 86 K. Temperatures outside 50 to 650 °C count as those ends, and without graphite 9 of the 15 precursors didn't decompose below 650 °C. Most of the processes that grew the metal burn the ligands of Ru, Rh or Ir, and none confirms the model's growth from a chloride, or of a silicide or an aluminide.", "Against the tabulated enthalpies of 26 whole reactions of 12 precursors (halides, carbonyls and RuO₄), for each molecule of precursor, the mean absolute error was 1.57 eV (47% of the mean size) in rev-vdW-DF2, 1.59 (47%) in r²SCAN+rVV10, 1.94 (57%) in optB88-vdW and 1.76 (52%) in RPBE. Every one was too far uphill in every method, so the methods' spread doesn't show this error. VASP repeated three of them in all but RPBE, and was a further 0.05 to 0.36 eV uphill (2% to 13% of the error). In rev-vdW-DF2, 93 differences between them of over 0.3 eV (5.1 on average) were 15% off, and 95% had the right sign. So rev-vdW-DF2 missed our pass mark (0.5 eV and 15%). For 3 that burn two precursors' ligands, the mean absolute error was 5.53 eV (8.9% of the mean size) in rev-vdW-DF2, 4.46 (7.1%) in r²SCAN+rVV10, 5.67 (9.1%) in optB88-vdW and 4.88 (7.8%) in RPBE. So rev-vdW-DF2 missed our pass mark (the same).", "Against 15 barriers of small molecules on Ru, Rh, Ir and NiAl, derived from measurements (three are those of functionals that match molecular beams, one of them RPBE), the mean absolute error was 0.41 eV (46% of the mean size) in rev-vdW-DF2, 0.50 (55%) in r²SCAN+rVV10, 0.35 (39%) in optB88-vdW and 0.16 (18%) in RPBE. On average rev-vdW-DF2 put the 7 from the gas 0.56 eV (77%) too low, the 5 splittings on the surface 0.29 eV (31%) too low and the 3 recombinations 0.28 eV (22%) too high. In rev-vdW-DF2, 29 differences between them of over 0.2 eV (0.87 on average) were 58% off, and 86% had the right sign. So rev-vdW-DF2 missed our pass mark (0.2 eV and 25%, with differences under 50% off and 85% right in sign). RPBE met it. Trends between faces are barely tested. No measured case had a halogen, a precursor or a large ligand, or was on Mo or a silicide.", "Against 9 binding energies of H, O and small molecules on Ru, Rh and Ir, derived from measurements, the mean absolute error was 0.33 eV (29% of the mean size) in rev-vdW-DF2, 0.49 (43%) in r²SCAN+rVV10, 0.33 (29%) in optB88-vdW and 0.29 (25%) in RPBE. In rev-vdW-DF2, all of them were too strong. RPBE's error is mostly that of NH₃ and two alkanes, which it binds too weakly or not at all. In rev-vdW-DF2, 7 differences between them of over 0.2 eV (0.61 on average) were 25% off, and 100% had the right sign. So rev-vdW-DF2 missed our pass mark (0.2 eV and 25%, with differences under 50% off and 85% right in sign). Trends between faces are barely tested. No measured case had a halogen, a precursor or a large ligand, or was on Mo or a compound."], "this_network": {"fragments": 55, "steps": {"with a saddle": 86, "with no saddle on their lowest proposed path": 1, "with an estimated top": 1}, "layers": 16}, "how_steps_are_given": "Each functional's list is the reaction energy and the barrier (electronic, in eV), and log10 of the rate constant per second at 200, 300 and 400 °C. All are for the bare face, and count from reactants that lie apart, so crowding changes them. A rate is the constant times each reactant's coverage, and a landing's is for one site at its dose's pressure. The bonds and the prefactor are rev-vdW-DF2's, and the prefactor goes with the electronic barrier at 300 °C. The lists of fastest steps rank only scissions, chosen transfers and desorption, and not additions or most other reverse steps, which may be faster.", "cycle": {"simulation": "rev-vdW-DF2's at 150 °C", "outcome": "unlimited growth, off the film's composition, with solid Si3N4 favoured", "its last cycle's balance for each Mo atom, to two figures, without traces but with side reactions, which an endless supply of gas can make huge": "Mo(N(CH3)2)4(g) + 2 SiH4(g) → MoSi2(s) + 4 CH3NCH2(g) + 6 H2(g)", "route": "One closed route along that cycle's net flows, for one unit of MoSi2. Others run beside it, so its net reaction needn't be the balance.", "net": {"reaction": "Mo(N(CH3)2)4(g) + 2 SiH4(g) → MoSi2(s) + 4 CH3NCH2(g) + 6 H2(g)", "electronic energy, and free energy at 200, 300 and 400 °C with each gas at 1 bar, in eV": {"rev-vdW-DF2": [1.41, -3.76, -4.67, -5.6], "r²SCAN+rVV10": [1.88, -3.29, -4.2, -5.13], "optB88-vdW": [1.99, -3.18, -4.1, -5.02], "RPBE": [0.94, -4.23, -5.14, -6.07]}, "agreement": "The functionals agree on the sign at 300 °C, where they differ by up to 1.04 eV, or 23% of its mean size.", "by_other_methods": {"about": "Enthalpy at 298 K, partly from measurement. The gases and the solid's free atoms are in each method, in Gaussians, with rev-vdW-DF2's vibrations. The atoms condense by their elements' measured enthalpies of sublimation (CRC Handbook, 2000), and a compound forms from its elements in rev-vdW-DF2. It has no spin–orbit coupling, whose lowering of a heavy atom would put deposition further downhill. No rate or simulation uses it. Against the tabulated enthalpies of 12 reductions of gaseous halides and oxides by H₂, the mean absolute error was 0.46 eV (20% of the mean size) in ωB97M-V, 0.55 (23%) in ωB97M(2) and 0.35 (15%) in CCSD(T). So ωB97M-V missed our pass mark (0.5 eV and 15%). On the 26 reactions by which the slabs' methods were checked, the mean absolute error was 0.72 eV (21% of the mean size) in ωB97M-V, 0.85 (25%) in ωB97M(2) and 0.32 (9.4%) in CCSD(T). On the 3 that burn ligands, the mean absolute error was 1.68 eV (2.7% of the mean size) in ωB97M-V, 1.68 (2.7%) in ωB97M(2) and 0.32 (2.1%) in CCSD(T) (on the 1 that gave a value). No scored case had Rh or Ir.", "enthalpy_at_25_°C_eV": {"CCSD(T)": -0.03, "ωB97M-V": 0.16, "ωB97M(2)": 0.54}}}, "doses": [{"dose": "Mo(N(CH3)2)4", "sum": "Mo(N(CH3)2)4(g) + 2 Si* → MoSi2(s) + 4 CH3NCH2(g) + 2 H2(g)", "steps": [{"step": "Mo(N(CH3)2)4(g) → Mo(N(CH3)2)4*", "rev-vdW-DF2": [-1.25, 0.0, 3.7, 3.6, 3.6], "r²SCAN+rVV10": [-1.39, 0.0, 3.7, 3.6, 3.6], "optB88-vdW": [-1.39, 0.0, 3.7, 3.6, 3.6], "RPBE": [-0.08, 0.0, -1.2, -1.0, -0.9]}, {"step": "Mo(N(CH3)2)4* → Mo(CH3NCH2)(N(CH3)2)3* + H*", "rev-vdW-DF2": [-1.82, 0.0, 13.0, 13.1, 13.1], "r²SCAN+rVV10": [-1.84, 0.0, 13.0, 13.1, 12.3], "optB88-vdW": [-1.57, 0.0, 12.7, 11.8, 11.3], "RPBE": [0.13, 1.44, -6.3, -3.8, -2.0], "bonds_at_the_saddle": "C–H 1.47 Å", "log10_prefactor": 13.1}, {"step": "Mo(CH3NCH2)(N(CH3)2)3* → Mo(N(CH3)2)3* + CH3NCH2*", "rev-vdW-DF2": [-1.02, 0.27, 9.9, 10.5, 10.9], "r²SCAN+rVV10": [-0.93, 0.32, 9.4, 10.1, 10.5], "optB88-vdW": [-1.07, 0.23, 10.4, 10.9, 11.2], "RPBE": [-1.14, 0.06, 12.1, 12.3, 12.4], "bonds_at_the_saddle": "Mo–C 3.26 Å", "log10_prefactor": 12.9}, {"step": "Mo(N(CH3)2)3* → Mo(N(CH3)2)2* + N(CH3)2*", "rev-vdW-DF2": [-0.46, 0.42, 8.9, 9.7, 10.2], "r²SCAN+rVV10": [-0.5, 0.33, 9.8, 10.5, 10.9], "optB88-vdW": [-0.3, 0.5, 8.0, 9.0, 9.6], "RPBE": [-0.39, 0.3, 10.1, 10.7, 11.1], "bonds_at_the_saddle": "Mo–N 3.03 Å", "log10_prefactor": 13.3}, {"step": "Mo(N(CH3)2)2* → Mo(CH3NCH2)(N(CH3)2)* + H*", "rev-vdW-DF2": [0.15, 0.99, 4.3, 5.9, 7.0], "r²SCAN+rVV10": [0.16, 1.01, 4.1, 5.7, 6.9], "optB88-vdW": [0.22, 1.05, 3.6, 5.3, 6.5], "RPBE": [0.27, 0.79, 6.3, 7.6, 8.5], "bonds_at_the_saddle": "C–H 1.68 Å", "log10_prefactor": 14.6}, {"step": "Mo(CH3NCH2)(N(CH3)2)* → Mo(N(CH3)2)* + CH3NCH2*", "rev-vdW-DF2": [0.55, 1.2, 1.9, 4.0, 5.5], "r²SCAN+rVV10": [0.63, 1.23, 1.5, 3.7, 5.3], "optB88-vdW": [0.56, 1.17, 2.1, 4.2, 5.7], "RPBE": [0.55, 0.97, 4.3, 6.1, 7.3], "bonds_at_the_saddle": "Mo–N 3.11 Å", "log10_prefactor": 14.5}, {"step": "Mo(N(CH3)2)* → Mo(CH3NCH2)* + H*", "rev-vdW-DF2": [0.37, 0.87, 6.3, 7.6, 8.6], "r²SCAN+rVV10": [0.39, 0.9, 5.9, 7.3, 8.3], "optB88-vdW": [0.46, 0.92, 5.7, 7.2, 8.2], "RPBE": [0.49, 0.63, 8.6, 9.4, 9.9], "bonds_at_the_saddle": "C–H 1.70 Å", "log10_prefactor": 15.3}, {"step": "Mo(CH3NCH2)* → Mo* + CH3NCH2*", "rev-vdW-DF2": [0.45, 1.09, 1.5, 3.4, 4.8], "r²SCAN+rVV10": [0.52, 1.17, 0.5, 2.7, 4.2], "optB88-vdW": [0.45, 1.05, 1.8, 3.7, 5.1], "RPBE": [0.58, 1.16, 0.6, 2.8, 4.2], "bonds_at_the_saddle": "Mo–N 2.86 Å", "log10_prefactor": 13.0}, {"step": "N(CH3)2* → CH3NCH2* + H*", "rev-vdW-DF2": [0.37, 0.94, 4.1, 5.6, 6.6], "r²SCAN+rVV10": [0.41, 1.01, 3.3, 5.0, 6.1], "optB88-vdW": [0.44, 1.02, 3.2, 4.9, 6.1], "RPBE": [0.55, 1.06, 2.8, 4.6, 5.8], "bonds_at_the_saddle": "C–H 1.56 Å", "log10_prefactor": 13.9}, {"step": "CH3NCH2* → CH3NCH2(g)", "times": "4", "rev-vdW-DF2": [1.68, 1.68, 1.1, 4.0, 6.1], "r²SCAN+rVV10": [1.74, 1.74, 0.4, 3.5, 5.6], "optB88-vdW": [1.66, 1.66, 1.2, 4.1, 6.2], "RPBE": [0.68, 0.68, 11.7, 12.8, 13.1], "log10_prefactor": 18.8}, {"step": "2 H* → H2*", "times": "2", "rev-vdW-DF2": [-0.2, 0.04, 13.0, 13.1, 13.1], "r²SCAN+rVV10": [-0.16, 0.1, 13.0, 13.1, 13.1], "optB88-vdW": [-0.27, 0.0, 13.0, 13.1, 13.1], "RPBE": [-0.3, 0.0, 13.0, 13.1, 13.1], "bonds_at_the_saddle": "H–H 1.39 Å", "log10_prefactor": 13.4}, {"step": "H2* → H2(g)", "times": "2", "rev-vdW-DF2": [0.38, 0.38, 11.6, 12.2, 12.5], "r²SCAN+rVV10": [0.45, 0.45, 10.9, 11.5, 12.0], "optB88-vdW": [0.32, 0.32, 12.2, 12.6, 12.9], "RPBE": [0.16, 0.16, 13.0, 13.1, 13.1], "log10_prefactor": 15.5}, {"step": "Mo* → Mo(s)", "reaction_energy_eV": {"rev-vdW-DF2": -1.19, "r²SCAN+rVV10": -1.27, "optB88-vdW": -1.19, "RPBE": -1.09}}, {"step": "1/2 Mo(s) + Si* → 1/2 MoSi2(s)", "times": "2", "reaction_energy_eV": {"rev-vdW-DF2": -0.33, "r²SCAN+rVV10": -0.4, "optB88-vdW": -0.3, "RPBE": -0.4}}]}, {"dose": "SiH4", "sum": "2 SiH4(g) → 4 H2(g) + 2 Si*", "steps": [{"step": "SiH4(g) → SiH4*", "times": "2", "rev-vdW-DF2": [-1.39, 0.0, 5.2, 5.1, 5.1], "r²SCAN+rVV10": [-1.52, 0.0, 5.2, 5.1, 5.1], "optB88-vdW": [-1.25, 0.0, 5.2, 5.1, 5.1], "RPBE": [-0.84, 0.0, 5.2, 5.1, 5.1]}, {"step": "SiH4* → SiH3* + H*", "times": "2", "rev-vdW-DF2": [0.13, 0.2, 11.7, 12.0, 12.2], "r²SCAN+rVV10": [0.06, 0.23, 11.3, 11.7, 12.0], "optB88-vdW": [0.25, 0.25, 10.9, 11.4, 11.7], "RPBE": [0.23, 0.23, 11.1, 11.5, 11.9], "bonds_at_the_saddle": "Si–H 2.41 Å", "log10_prefactor": 13.8}, {"step": "SiH3* → SiH2* + H*", "times": "2", "rev-vdW-DF2": [0.09, 0.1, 11.9, 12.1, 12.3], "r²SCAN+rVV10": [0.13, 0.13, 11.4, 11.7, 12.0], "optB88-vdW": [0.1, 0.1, 11.8, 12.0, 12.2], "RPBE": [0.14, 0.14, 11.3, 11.6, 11.9], "bonds_at_the_saddle": "Si–H 2.32 Å", "log10_prefactor": 13.0}, {"step": "SiH2* → SiH* + H*", "times": "2", "rev-vdW-DF2": [0.23, 0.23, 10.7, 11.2, 11.5], "r²SCAN+rVV10": [0.19, 0.19, 11.1, 11.5, 11.8], "optB88-vdW": [0.29, 0.29, 10.1, 10.6, 11.1], "RPBE": [0.28, 0.28, 10.1, 10.7, 11.1], "bonds_at_the_saddle": "Si–H 2.43 Å", "log10_prefactor": 13.2}, {"step": "SiH* → Si* + H*", "times": "2", "rev-vdW-DF2": [0.02, 0.29, 10.3, 10.8, 11.1], "r²SCAN+rVV10": [0.04, 0.39, 9.2, 9.9, 10.3], "optB88-vdW": [0.14, 0.35, 9.6, 10.2, 10.6], "RPBE": [0.16, 0.37, 9.5, 10.1, 10.5], "bonds_at_the_saddle": "Si–H 1.86 Å", "log10_prefactor": 13.3}, {"step": "2 H* → H2*", "times": "4", "values": "as above"}, {"step": "H2* → H2(g)", "times": "4", "values": "as above"}]}]}, "competing_reactions": {"fastest_steps_of_each_reactant_and_ligand": {"Mo(N(CH3)2)4*": [{"step": "Mo(N(CH3)2)4* → Mo(CH3NCH2)(N(CH3)2)3* + H*", "values": "as above"}, {"step": "Mo(N(CH3)2)4* → Mo(N(CH3)2)3* + N(CH3)2*", "note": "Its lowest proposed path had no saddle. Any further barrier is the height of a pose on that path over the lowest one.", "rev-vdW-DF2": [-3.2, 0.24, 10.7, 11.2, 11.6], "r²SCAN+rVV10": [-3.18, 0.24, 10.7, 11.3, 11.6], "optB88-vdW": [-3.08, 0.24, 10.7, 11.2, 11.6], "RPBE": [-1.55, 0.52, 7.7, 8.7, 9.5], "log10_prefactor": 13.3}, {"step": "Mo(N(CH3)2)4* → Mo(N(CH3)2)4(g)", "rev-vdW-DF2": [1.25, 1.25, 5.4, 7.5, 8.9], "r²SCAN+rVV10": [1.39, 1.39, 3.9, 6.3, 7.9], "optB88-vdW": [1.39, 1.39, 3.9, 6.2, 7.9], "RPBE": [0.08, 0.08, 13.0, 13.1, 13.1], "log10_prefactor": 18.5}], "SiH4*": [{"step": "SiH4* → SiH3* + H*", "values": "as above"}, {"step": "SiH4* → SiH4(g)", "rev-vdW-DF2": [1.39, 1.39, 2.0, 4.5, 6.2], "r²SCAN+rVV10": [1.52, 1.52, 0.7, 3.4, 5.3], "optB88-vdW": [1.25, 1.25, 3.5, 5.7, 7.3], "RPBE": [0.84, 0.84, 8.0, 9.4, 10.4], "log10_prefactor": 16.8}], "N(CH3)2*": [{"step": "N(CH3)2* → CH3NCH2* + H*", "values": "as above"}]}, "the_precursor_alone": {"about": "One dose and purge of the precursor on the clean face at 400 °C, in rev-vdW-DF2's simulation.", "gases_given_off_less_taken_up_per_nm2": {"CH3NCH2(g)": 99, "H2(g)": 81, "Mo(N(CH3)2)4(g)": -28, "HCN(g)": 12, "N2(g)": 0.17}, "left_on_each_nm2": {"C2*": 6.5, "C*": 0.072}, "one_of_its_routes": "Mo(N(CH3)2)4(g) → Mo(s) + 4 CH3NCH2(g) + 2 H2(g)", "steps": [{"step": "Mo(N(CH3)2)4(g) → Mo(N(CH3)2)4*", "values": "as above"}, {"step": "Mo(N(CH3)2)4* → Mo(CH3NCH2)(N(CH3)2)3* + H*", "values": "as above"}, {"step": "Mo(CH3NCH2)(N(CH3)2)3* → Mo(N(CH3)2)3* + CH3NCH2*", "values": "as above"}, {"step": "Mo(N(CH3)2)3* → Mo(N(CH3)2)2* + N(CH3)2*", "values": "as above"}, {"step": "Mo(N(CH3)2)2* → Mo(N(CH3)2)* + N(CH3)2*", "rev-vdW-DF2": [0.33, 0.72, 7.1, 8.4, 9.4], "r²SCAN+rVV10": [0.38, 0.77, 6.5, 7.9, 8.9], "optB88-vdW": [0.34, 0.66, 7.8, 9.0, 9.8], "RPBE": [0.28, 0.3, 10.1, 10.7, 11.2], "bonds_at_the_saddle": "Mo–N 3.13 Å", "log10_prefactor": 14.7}, {"step": "Mo(N(CH3)2)* → Mo(CH3NCH2)* + H*", "values": "as above"}, {"step": "Mo(CH3NCH2)* → Mo* + CH3NCH2*", "values": "as above"}, {"step": "N(CH3)2* → CH3NCH2* + H*", "times": "2", "values": "as above"}, {"step": "CH3NCH2* → CH3NCH2(g)", "times": "4", "values": "as above"}, {"step": "2 H* → H2*", "times": "2", "values": "as above"}, {"step": "H2* → H2(g)", "times": "2", "values": "as above"}, {"step": "Mo* → Mo(s)", "values": "as above"}]}, "by_thermodynamics": {"about": "Each reactant's most favourable overall reaction by itself or with the film, whatever its rate, among the calculated solids and this network's gases, by rev-vdW-DF2's free energy at 300 °C.", "Mo(N(CH3)2)4": {"reaction": "15/2 Mo3Si(s) + Mo(N(CH3)2)4(g) → 3/2 Mo5Si3(s) + Si3N4(s) + 8 Mo2C(s) + 12 H2(g)", "electronic energy, and free energy at 200, 300 and 400 °C with each gas at 1 bar, in eV": {"rev-vdW-DF2": [-5.75, -14.14, -15.34, -16.57], "r²SCAN+rVV10": [-4.56, -12.96, -14.15, -15.38], "optB88-vdW": [-6.26, -14.66, -15.85, -17.08], "RPBE": [-2.05, -10.44, -11.64, -12.87]}, "agreement": "The functionals agree on the sign at 300 °C, where they differ by up to 4.21 eV, or 30% of its mean size."}, "SiH4": {"reaction": "5/4 Mo3Si(s) + SiH4(g) → 3/4 Mo5Si3(s) + 2 H2(g)", "electronic energy, and free energy at 200, 300 and 400 °C with each gas at 1 bar, in eV": {"rev-vdW-DF2": [-0.94, -1.47, -1.57, -1.67], "r²SCAN+rVV10": [-0.94, -1.47, -1.57, -1.67], "optB88-vdW": [-0.76, -1.29, -1.38, -1.49], "RPBE": [-0.76, -1.28, -1.38, -1.49]}, "agreement": "The functionals agree on the sign at 300 °C, where they differ by up to 0.19 eV, or 13% of its mean size."}}, "decomposition_in_the_gas": {"method": "Single points in Gaussian bases in our DFT code, on PBE0-D3(BJ) structures, for the single steps that a search with the learned potential OrbMol-v2 found likeliest. Saddles have transition-state theory's rates, and bonds that break without one a ceiling, from rejoining at every collision. The rates are for 10 Pa of the vapour in 100 Pa of N2, and are forward ones alone, so less is lost where the products rejoin. Surfaces, chains and routes of several steps aren't counted, and can be far faster. Against 5 measured rates of silanes' and aluminium alkyls' eliminations at high pressure, the rates were off by a mean factor of 18.1 in ωB97M-V, 19.8 in PBE0-D3(BJ) and 86.0 in r²SCAN-D4. As free-energy barriers, in ωB97M-V, 8 differences between them of over 0.2 eV (0.68 on average) were 29% off, and 100% had the right sign. So ωB97M-V missed our pass mark (tenfold, with differences under 50% off and 85% right in sign). No transition metal's rate was checked, nor the slowing at low pressure. These rates aren't in the simulation.", "Mo(N(CH3)2)4": {"fastest_at_400_°C": "Mo(N(CH3)2)4 → Mo(N(CH3)2)3(CH3N) + CH3", "log10 of a ceiling on the calculated channels' forward rate per second at 200, 300 and 400 °C": {"ωB97M-V": [-1.0, 2.5, 5.1], "PBE0-D3(BJ)": [0.7, 4.1, 6.2], "r²SCAN-D4": [4.8, 6.6, 6.8], "ωB97M(2)": [0.7, 4.1, 6.2]}}, "SiH4": {"fastest_at_400_°C": "SiH4 → SiH2 + H2", "doubts": ["This molecule is one of the check's. At 837 °C and high pressure, ωB97M-V's rate for single molecules is 7.4 times too slow."], "log10 of the calculated channels' forward rate per second at 200, 300 and 400 °C": {"ωB97M-V": [-13.9, -9.4, -6.3], "PBE0-D3(BJ)": [-14.8, -10.2, -6.9], "r²SCAN-D4": [-15.2, -10.5, -7.2], "ωB97M(2)": [-14.9, -10.2, -7.0], "CCSD(T)": [-14.4, -9.8, -6.7]}}}}, "simulated_growth": {"about": "Simulated every 25 °C. Growth is the metal's atoms a nm² in the last cycle, and counts from 0.15. It's unlimited, as in chemical vapour deposition, if it's over 30 or if a dose of the precursor by itself still deposits over a quarter as much after 200 to 1,900 s of it, on the shared steps, which lack any traps or routes that this cycle's add. That deposit may then still be changing, by tenfold or more. What one reactant deposits otherwise is named at about that share, and etching is a net loss of the metal. Such rates assume an endless supply of gas. Self-limited growth needn't be saturated, since the cycle may clear the residues that stop a reactant by itself. A window is where growth is self-limited, the metal's share of the deposit is within 9 at.% of the film's, the precursor doesn't go on depositing with its residues, and no foreign solid is named. One is named only if it's favoured at the end of every dose (in unlimited growth, of the precursor's), among the elements and the incomplete set of compounds, nearly all binary, that were calculated. The face also has to hold over one atom a nm² of each of its foreign elements, even if only in whole ligands, so a solid may be favoured within a window too. Of several, the one that gains most for each of its atoms is named, though another may be more stable. All four functionals put every checked deposition from a halide, a carbonyl or RuO4 too far uphill, by about half of its enthalpy's mean size, so a lack of growth, or etching, may be false even where they agree.", "doubt": "Any metal from the precursor by itself grows at this compound face's rates, though it would soon cover the face, so such growth may be false. The precursor's carbon has no sink in the model's main runs, so any that stays shuts the face, and limits the growth by assumption. A lack of deposition by the precursor alone, or a window's upper end, is therefore no sign that it's stable. In the other limit, if its carbon can also become graphite with no barrier, which may be too easy, the precursor alone first goes on depositing at 100 °C in rev-vdW-DF2. Only bare C atoms and chains become graphite, so any other fragments can jam the face, and delay that by over 100 K.", "rev-vdW-DF2": {"outcomes": {"50 to 100 °C": "no growth of Mo3Si, with solid Si3N4 favoured", "125 °C": "no growth of Mo3Si, with solid Si3N4 favoured; the precursor by itself deposits more if its residues can form Mo2N", "150 to 175 °C": "unlimited growth, off the film's composition, with solid Si3N4 favoured", "200 °C": "unlimited growth, off the film's composition, with solid C favoured", "225 to 275 °C": "unlimited growth, off the film's composition, with solid C favoured; the precursor by itself deposits more if its residues can form MoC", "300 to 375 °C": "unlimited growth, off the film's composition, with solid C favoured; the precursor by itself deposits more if its residues can form Mo2C", "400 to 650 °C": "unlimited growth, off the film's composition, with solid C favoured; the precursor by itself deposits more if its residues can form MoC"}, "°C": [100, 150, 200, 250, 300, 350, 400], "Mo in a cycle": [0.13, 0.32, 1.2, 1.8, 1.5, 1.7, 2.3], "Si in a cycle": [0.26, 0.64, 2.4, 3.5, 3.0, 3.5, 4.5], "Mo from the precursor alone, with no sink for its carbon": [0.11, 0.32, 0.59, 0.82, 0.97, 1.3, 1.7], "the same if its residues can form solids": [0.12, 0.37, 0.66, 3.1, 12, 38, 140], "Mo from the precursor alone, if its residues can form solids, and its carbon graphite, with no barrier": [0.19, 5.4, 92, 1300, 13000, 49000, 76000], "still_changing_in_the_last_cycle": "125 to 375 °C", "earlier_cycles_that_did_grow_where_the_last_doesn't,_if_ten_or_more": {"100 °C": 44, "125 °C": 78}, "C left in broken ligands by its first dose": [5.2, 8.7, 12, 13, 12, 12, 13], "at_125_°C_where_the_cycles_give_no_growth": {"left_on_each_nm2": {"Si*": 18, "C2*": 5.2, "N*": 4.2}, "most_limiting_step": "Mo(CH3NCH2)(N(CH3)2)* → Mo(N(CH3)2)* + CH3NCH2*, in the dose and purge of Mo(N(CH3)2)4. Its barrier on the bare face is 1.20 eV. Made ten times faster both ways, it raises the growth a few cycles later from 0.14 to 0.23, the most of 18 tried that pile up no residue. Over the last 20 of 200 more cycles the mean growth is 0.18 with that haste, and 0.11 without."}}, "r²SCAN+rVV10": {"outcomes": {"50 to 175 °C": "no growth of Mo3Si, with solid Si3N4 favoured", "200 °C": "unlimited growth, off the film's composition, with solid Si3N4 favoured", "225 °C": "unlimited growth, off the film's composition, with solid SiC favoured", "250 to 275 °C": "unlimited growth, off the film's composition, with solid SiC favoured; the precursor by itself deposits more if its residues can form MoC", "300 to 450 °C": "unlimited growth, off the film's composition, with solid SiC favoured; the precursor by itself deposits more if its residues can form Mo2C", "475 to 650 °C": "unlimited growth, off the film's composition, with solid SiC favoured; the precursor by itself deposits more if its residues can form MoC"}, "°C": [100, 150, 200, 250, 300, 350, 400], "Mo in a cycle": [0.056, 0.062, 0.5, 0.93, 1.5, 1.8, 0.67], "Si in a cycle": [0.11, 0.12, 1.0, 1.9, 3.1, 3.6, 1.3], "Mo from the precursor alone, with no sink for its carbon": [0.025, 0.061, 0.41, 0.51, 1.2, 0.71, 0.5], "the same if its residues can form solids": [0.026, 0.078, 0.41, 1.0, 3.9, 15, 30], "Mo from the precursor alone, if its residues can form solids, and its carbon graphite, with no barrier": [0.059, 0.014, 34, 490, 5200, 36000, 100000], "still_changing_in_the_last_cycle": "125 to 250 and 325 to 550 °C", "earlier_cycles_that_did_grow_where_the_last_doesn't,_if_ten_or_more": {"125 °C": 10, "150 °C": 12, "175 °C": 65}, "C left in broken ligands by its first dose": [4.7, 8.5, 9.0, 13, 14, 13, 12], "at_175_°C_where_the_cycles_give_no_growth": {"left_on_each_nm2": {"Si*": 18, "C2*": 5.5, "N*": 4.0}, "most_limiting_step": "Mo(CH3NCH2)(N(CH3)2)* → Mo(N(CH3)2)* + CH3NCH2*, in the dose and purge of Mo(N(CH3)2)4. Its barrier on the bare face is 1.23 eV. Made ten times faster both ways, it raises the growth a few cycles later from 0.12 to 0.25, the most of 19 tried that pile up no residue. Over the last 20 of 200 more cycles the mean growth is 0.12 with that haste, and 0.058 without."}}, "optB88-vdW": {"outcomes": {"50 to 150 °C": "no growth of Mo3Si, with solid Si3N4 favoured", "175 to 200 °C": "unlimited growth, off the film's composition, with solid Si3N4 favoured", "225 to 250 °C": "unlimited growth, off the film's composition, with solid C favoured; the precursor by itself deposits more if its residues can form MoC", "275 to 325 °C": "unlimited growth, off the film's composition, with solid SiC favoured; the precursor by itself deposits more if its residues can form Mo2C", "350 to 400 °C": "unlimited growth, off the film's composition, with solid C favoured; the precursor by itself deposits more if its residues can form Mo2C", "425 to 650 °C": "unlimited growth, off the film's composition, with solid C favoured; the precursor by itself deposits more if its residues can form MoC"}, "°C": [100, 150, 200, 250, 300, 350, 400], "Mo in a cycle": [0.051, 0.12, 2.9, 1.6, 1.5, 2.3, 3.9], "Si in a cycle": [0.1, 0.23, 5.9, 3.2, 3.0, 4.5, 7.7], "Mo from the precursor alone, with no sink for its carbon": [0.085, 0.082, 1.3, 1.2, 0.95, 1.2, 1.9], "the same if its residues can form solids": [0.087, 0.1, 1.4, 2.0, 7.5, 23, 78], "Mo from the precursor alone, if its residues can form solids, and its carbon graphite, with no barrier": [0.23, 8.9, 160, 1500, 7600, 33000, 120000], "still_changing_in_the_last_cycle": "100 to 175 °C", "earlier_cycles_that_did_grow_where_the_last_doesn't,_if_ten_or_more": {"100 °C": 25, "125 °C": 13, "150 °C": 73}, "C left in broken ligands by its first dose": [4.8, 8.2, 10, 15, 14, 14, 14], "at_150_°C_where_the_cycles_give_no_growth": {"left_on_each_nm2": {"Si*": 16, "C2*": 5.6, "N*": 4.1}, "most_limiting_step": "Mo(CH3NCH2)(N(CH3)2)* → Mo(N(CH3)2)* + CH3NCH2*, in the dose and purge of Mo(N(CH3)2)4. Its barrier on the bare face is 1.17 eV. Made ten times faster both ways, it raises the growth a few cycles later from 0.11 to 0.4, the most of 18 tried that pile up no residue. Over the last 20 of 200 more cycles the mean growth is 0.23 with that haste, and 0.04 without."}}, "RPBE": {"outcomes": {"50 to 650 °C": "no growth of Mo3Si"}, "°C": [100, 150, 200, 250, 300, 350, 400], "Mo in a cycle": [0, 0, 0, 0, 0, 0, 0], "Si in a cycle": [0, 0, 0, 0, 0, 0, 0], "Mo from the precursor alone, with no sink for its carbon": [0, 0, 0, 0, 0, 0, 0], "Mo from the precursor alone, if its residues can form solids, and its carbon graphite, with no barrier": [0, 0, 0, 0, 0, 0, 0], "C left in broken ligands by its first dose": [0, 0, 0, 0, 0, 0, 0], "at_400_°C_where_the_cycles_give_no_growth": {"left_on_each_nm2": {"Si*": 15}, "most_limiting_step": "Mo(N(CH3)2)4* → Mo(N(CH3)2)3* + N(CH3)2*, in the dose and purge of Mo(N(CH3)2)4. Its barrier on the bare face is 0.52 eV. Made ten times faster both ways, it raises the growth a few cycles later from 0.00078 to 0.0078, the most of 16 tried that pile up no residue. Over the last 20 of 200 more cycles the mean growth is 0.0078 with that haste, and 0.00078 without."}}, "rev-vdW-DF2, if every adsorbate crowds every other": {"50 °C": "no growth of Mo3Si, with solid C favoured", "75 °C": "no growth of Mo3Si, with solid Si3N4 favoured", "100 °C": "no growth of Mo3Si", "125 °C": "no growth of Mo3Si, with solid Si3N4 favoured; the precursor by itself deposits more if its residues can form MoN", "150 °C": "no growth of Mo3Si, with solid Si3N4 favoured; the precursor by itself deposits more if its residues can form Mo2N", "175 to 200 °C": "no growth of Mo3Si, with solid Si3N4 favoured", "225 to 275 °C": "no growth of Mo3Si; the precursor by itself deposits more if its residues can form MoC", "300 to 400 °C": "no growth of Mo3Si; the precursor by itself deposits more if its residues can form Mo2C", "425 °C": "no growth of Mo3Si; the precursor by itself deposits more if its residues can form MoC", "450 °C": "the equations couldn't be integrated", "475 to 650 °C": "no growth of Mo3Si; the precursor by itself deposits more if its residues can form MoC"}}, "one_simulated_cycle": {"about": "Cycle 100 of rev-vdW-DF2's simulation at 150 °C, on each nm². Only the largest amounts are given.", "doses": [{"dose": "Mo(N(CH3)2)4", "gases_given_off_less_taken_up": {"CH3NCH2(g)": 1.3, "H2(g)": 0.65, "Mo(N(CH3)2)4(g)": -0.32}, "left_after_its_purge": {"Si*": 17, "C2*": 5.3, "N*": 3.9}, "change_in_solids": {"MoSi2(s)": 0.32}}, {"dose": "SiH4", "gases_given_off_less_taken_up": {"H2(g)": 1.3, "SiH4(g)": -0.64}, "left_after_its_purge": {"Si*": 18, "C2*": 5.3, "N*": 3.9}, "change_in_solids": {}}]}, "simulated_window_up_to_400_°C": {"rev-vdW-DF2": "none", "r²SCAN+rVV10": "none", "optB88-vdW": "none", "RPBE": "none", "agreement": "No functional has one.", "rev-vdW-DF2, if every adsorbate crowds every other": "none"}}